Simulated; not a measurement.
{"formula": "Cs2NaAl3F12", "space_group": "R-3m", "property": "surface energy and band edges", "of": {"face": "(1 0 -1 4)", "terminations": ["Cs (out of Cs2Al2), with F at 0.38 Å, 2 F at 1.21 Å and NaAl at 1.88 Å beneath it as cut", "2 F, with F at 1.14 Å, CsAl2 (out of Cs2Al2) at 1.34 Å and F at 1.57 Å beneath it as cut"]}, "method": {"name": "r²SCAN on a slab", "program": "dft"}, "notes": ["The cut isn't flat, but goes round some atoms.", "The cut breaks 36.5 Cs–F (3.03 to 3.55 Å), 5.6 Na–F (2.28 Å) and 2.8 Al–F (1.83 Å) bonds per nm², for the two new faces together.", "The slab's two sides differ, so its energy and stress are their means, and any pair of numbers is in the order of the terminations.", "The slab is bare and stoichiometric. A learned potential (PET-OMat) chose its cut and starting positions, from which r²SCAN relaxed it, with its middle held.", "The remaining notes are on the crystal's structure and ground state.", "The gap of a halide in r²SCAN is typically 25 to 35% too narrow, by our tests."], "caution": "Some of these results are doubtful; see the notes after them.", "structure": {"cell": {"a": 7.026, "c": 18.229}, "sites": [["Cs", "6c", 0, 0, 0.3785], ["Na", "3a", 0, 0, 0], ["Al", "9d", 0.5, 0, 0.5], ["F", "18h", 0.1251, 0.8749, 0.173], ["F", "18h", 0.1545, 0.8455, 0.9295]], "relaxed_in": "r²SCAN", "starting_structure": "a measured one from the Crystallography Open Database", "slab": {"atoms": 90, "thickness_A": 18.2, "surface_cell": {"a": 7.03, "b": 10.14, "gamma": 90.0}}}, "values": {"mean_surface_energy_J_per_m2": null, "ionisation_energy_eV": null, "electron_affinity_eV": null}, "ground_state": {"method": "r²SCAN", "program": "dft", "energy_above_hull_meV_per_atom": 0, "magnetic_order": "none"}, "notes_on_the_results": {"notes": ["More than 3.5 Å below the face, neighbouring atoms move 0.5 Å against each other as the slab relaxes, so it may no longer be a piece of this crystal. So its figures are unreliable, and none is given as a value."], "on_the_method": {"known_error": "None applies, since it gives no value."}}, "run_times": {"this_property": ["The learned potential PET-OMat, first guess at the structure, which DFT may not use (18 atoms): 9 s on 4 vCPUs (AMD EPYC).", "The learned potential PET-OMat, screening and relaxations of candidate slabs, 4 runs (at most 128 atoms): from 3.3 min (1 face) to 12 min (12 faces) on 16 vCPUs (AMD EPYC), summing to 25 min.", "r²SCAN relaxation in a fixed cell, 8 runs (cell with vacuum): from 45 s (54 atoms, 9 k-points, 12 steps) to 82 s (90 atoms, 6 k-points, 9 steps) on 16 vCPUs (AMD EPYC), summing to 7.5 min.", "r²SCAN single point, 18 runs: from 14 s (54 atoms, 4 k-points, cell with vacuum) to 5.4 min (108 atoms, 40 k-points, cell with vacuum) on 16 vCPUs (AMD EPYC), summing to 16 min.", "r²SCAN single point, 7 runs: from 10 s (18 atoms, 42 k-points) to 36 s (72 atoms, 2 k-points, cell with vacuum) on 4 vCPUs (AMD EPYC), summing to 2.4 min.", "r²SCAN single point with band energies, 4 runs (cell with vacuum): from 54 s (72 atoms, 9 k-points, bands at 16 k-points) to 87 s (90 atoms, 6 k-points, bands at 14 k-points) on 16 vCPUs (AMD EPYC), summing to 5.0 min.", "r²SCAN single point with band energies, 2 runs (18 atoms, bands at 1 k-point): 6 s (25 k-points) and 7 s (3×3×3 k-mesh) on 4 vCPUs (AMD EPYC).", "HSE06 single point with band energies (18 atoms, 25 k-points, bands at 2 k-points): 14 s on 16 vCPUs (AMD EPYC).", "HSE06 single point, 3 runs (cell with vacuum): from 37 s (72 atoms, 2 k-points) to 53 s (54 atoms, 4 k-points) on 16 vCPUs (AMD EPYC), summing to 2.2 min.", "Together these used 15 vCPU-hours.", "These runs were for 6 cuts of its faces together."]}}